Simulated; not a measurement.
{"formula": "Ag2Ta4O11", "space_group": "R-3c", "property": "point defect", "of": {"defect": "N on O's site", "site": ["O", "36f", 0.0347, 0.2768, 0.531]}, "method": {"name": "HSE06 supercell at one k-point, with the atoms held where r²SCAN left them after a search in PBEsol, and corrected for its size", "program": "VASP 6.6.1, with our DFT code for the band gap and the permittivities, and pydefect 0.10.1 for the correction"}, "notes": ["Each charge's spin was chosen at a k-point that splits degenerate levels, and in PBEsol unless another came close there, so a higher one may be the true one. Only the nearest neighbours are listed, so longer bonds may be left out.", "The remaining notes are on the crystal's structure and ground state.", "r²SCAN puts Cu's and Ag's filled d levels too high, so such a compound's gap is typically 0.8 to 1.5 eV too narrow, and can close."], "caution": "Some of these results are doubtful; see the notes after them.", "values": {"host_band_gap_eV": 4.13, "stable_charges": [3, 2, 1, 0, -1], "transition_levels": [{"charges": "+3/+2", "above_valence_band_eV": 0.46, "below_conduction_band_eV": 3.67}, {"charges": "+2/+1", "above_valence_band_eV": 0.47, "below_conduction_band_eV": 3.66}, {"charges": "+1/0", "above_valence_band_eV": 1.23, "below_conduction_band_eV": 2.9}, {"charges": "0/-1", "above_valence_band_eV": 1.33, "below_conduction_band_eV": 2.8}]}, "structure": {"cell": {"a": 6.213, "c": 36.957}, "sites": [["Ag", "12c", 0, 0, 0.1707], ["Ta", "6b", 0, 0, 0], ["Ta", "18e", 0.3635, 0, 0.25], ["O", "12c", 0, 0, 0.0932], ["O", "18e", 0.752, 0, 0.25], ["O", "36f", 0.0347, 0.2768, 0.531]], "relaxed_in": "r²SCAN", "starting_structure": "a calculated one from the Materials Project"}, "ground_state": {"method": "r²SCAN", "program": "our DFT code", "energy_above_hull_meV_per_atom": 0, "magnetic_order": "none"}, "notes_on_the_results": {"notes": ["Charges from +3 to −1 were calculated, in a supercell of 102 atoms whose images lie 10.8 Å apart. There, at one mean-value k-point, away from Γ, VASP relaxed 18 defect structures with PBEsol, and then, with r²SCAN, the best at each charge that the defect held. A relaxation stops, often at its first step in the second functional, once it is predicted to gain under 4 meV more in the first or 8 meV in the second, and that gain is counted. One that runs out of steps may have up to 50 meV left. The size correction (after Kumagai and Oba) uses a static permittivity of 59 to 107 by axis. Of three sites it is on the one that is lowest at a charge of −1, by 0.24 and 0.36 eV in PBEsol. Its other charges were started only there, and on another site its levels may differ.", "VASP then ran HSE06 on six of the defect's structures and on the perfect cell, with the atoms held. Those are the states that were stable in r²SCAN or might become so, and the hybrid hasn't tested any other charge. The valence-band top is the perfect cell's highest level, moved by r²SCAN's step from its k-point to the true top, and the gap of 4.1 eV is HSE06's by our DFT code. These values leave out spin–orbit coupling, which narrows the ground state's gap by 0.04 eV.", "As the Fermi level rises through the gap, the defect's charge goes from +3 to +2, then +1, then 0, then −1. (+3/+2) lies 0.46 eV above the valence-band top and 3.67 eV below the conduction-band bottom. (+2/+1) lies 0.47 eV above the valence-band top and 3.66 eV below the conduction-band bottom. (+1/0) lies 1.23 eV above the valence-band top and 2.90 eV below the conduction-band bottom. (0/−1) lies 1.33 eV above the valence-band top and 2.80 eV below the conduction-band bottom.", "Counting from the valence-band top, the study from r²SCAN's energies, in the same gap, has (+3/+2) at 0.27 eV; (+2/+1) at 0.79 eV; (+1/0) at 1.33 eV; (0/−1) at 1.48 eV.", "At a charge of −1, it has 2 Ta at 1.95 Å and 2 Ag at 2.34 Å, where O had 2 Ta at 1.98 Å. At a charge of 0, with one unpaired electron and 48% of the atoms' spin on one N, it has 2 Ta at 2.06 to 2.09 Å and 2 Ag at 2.21 to 2.26 Å, where O had 2 Ta at 1.98 Å. At a charge of +1, with two unpaired electrons and 49% of the atoms' spin on one N, it has 2 Ta at 2.17 Å and 2 Ag at 2.24 Å, where O had 2 Ta at 1.98 Å. At a charge of +2, with one unpaired electron and 71% of the atoms' spin on one Ag and one N, it has 2 Ag at 2.00 to 2.14 Å and 2 Ta at 2.22 Å, where O had 2 Ta at 1.98 Å, and lies 0.4 Å off the site, and one Ag atom has moved 1.1 Å towards the defect's site. At a charge of +3, it has 1 O at 1.39 Å, where O had 2 Ta at 1.98 Å (of which 2 Ta are now 2.19 to 3.12 Å away), and lies 1.1 Å off the site.", "At a charge of +3, HSE06 leaves a force of 1.8 eV/Å, net of any in the perfect cell, on an atom, so that state might gain up to some tenths of an eV by relaxing.", "The charges +2 and 0 are stable by 0.05 eV at most, which is within this method's error, so they may not all be stable. In the study in r²SCAN, the last hole at a charge of +3 and +2 is bound hardly more deeply, if at all, than one that traps itself in the perfect crystal, which gains 0.73 eV with its self-interaction avoided. So it may belong or pass to the host, and those charges may not be stable. In such a compound of Ta, HSE06's gap may be too wide as well as too narrow, and the levels' depths err with it."], "on_the_method": {"known_error": "Only two deep acceptors' levels were checked, which were 0.06 and 0.13 eV deeper than measured."}}, "run_times": {"this_property": ["Our DFT code, r²SCAN single point (34 atoms, 32 k-points): 22 s on 4 vCPUs (Intel Xeon Platinum 8259CL).", "Our DFT code, HSE06 single point with band energies (34 atoms, 32 k-points, bands at 2 k-points): 96 s on 16 vCPUs (AMD EPYC).", "Our DFT code, r²SCAN single point with band energies (34 atoms, 50 k-points, bands at 4 k-points): 31 s on 4 vCPUs (Intel Xeon Platinum 8124M).", "Our DFT code, r²SCAN DFPT Γ-point phonons, permittivity and Born charges with their ground state (34 atoms, 49 k-points, further k-points of its own for the field's response): 2.8 min on 16 vCPUs (AMD EPYC).", "pydefect, finite-size charge corrections, 30 runs: 2 to 6 s each on 4 vCPUs (AMD EPYC), summing to 78 s.", "Its runs, timed or not, include those on the perfect crystal, and the semilocal search for the defect's structures."]}}